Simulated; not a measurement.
{"formula": "Ga2GeO5", "space_group": "Cmcm", "property": "point defect", "of": {"defect": "N on O's site", "site": ["O", "4c", 0, 0.2566, 0.25]}, "method": {"name": "HSE06 supercell at one k-point, with the atoms held where r²SCAN left them after a search in PBEsol, and corrected for its size", "program": "VASP 6.6.1, with our DFT code for the band gap and the permittivities, and pydefect 0.10.1 for the correction"}, "notes": ["Only the nearest neighbours are listed, so longer bonds may be left out.", "The remaining notes are on the crystal's structure and ground state.", "The gap in r²SCAN is typically 20 to 30% too narrow, by our tests."], "caution": "Some of these results are doubtful; see the notes after them.", "structure": {"cell": {"a": 3.65, "b": 9.767, "c": 9.594}, "sites": [["Ga", "8f", 0, 0.133, 0.0678], ["Ge", "4c", 0, 0.8149, 0.25], ["O", "4c", 0, 0.2566, 0.25], ["O", "8f", 0, 0.0549, 0.6157], ["O", "8f", 0, 0.3112, 0.589]], "relaxed_in": "r²SCAN", "starting_structure": "a calculated one from the Alexandria database"}, "values": {"host_band_gap_eV": 4.55, "stable_charges": [3, -1], "further_charges_may_be_stable": true, "transition_levels": [{"charges": "+3/-1", "above_valence_band_eV": 1.67, "below_conduction_band_eV": 2.87}]}, "ground_state": {"method": "r²SCAN", "program": "our DFT code", "energy_above_hull_meV_per_atom": 56, "magnetic_order": "none"}, "notes_on_the_results": {"notes": ["Charges from +3 to −1 were calculated, in a supercell of 80 atoms whose images lie 9.6 Å apart. There, at one mean-value k-point, away from Γ, VASP relaxed 20 defect structures with PBEsol, and then, with r²SCAN, the best at each charge that the defect held. A relaxation stops, often at its first step in the second functional, once it is predicted to gain under 4 meV more in the first or 8 meV in the second, and that gain is counted. One that runs out of steps may have up to 50 meV left. The size correction (after Kumagai and Oba) uses a static permittivity of 10 to 36 by axis. Of three sites it is on the one that is lowest at a charge of −1, by 0.32 and 1.02 eV in PBEsol. Its other charges were started only there, and on another site its levels may differ.", "VASP then ran HSE06 on five of the defect's structures and on the perfect cell, with the atoms held. Those are the states that were stable in r²SCAN or might become so, and the hybrid hasn't tested any other charge. The valence-band top is the perfect cell's highest level, moved by r²SCAN's step from its k-point to the true top, and the gap of 4.5 eV is HSE06's by our DFT code.", "As the Fermi level rises through the gap, the defect's charge goes from +3 to −1. (+3/−1) lies 1.67 eV above the valence-band top and 2.87 eV below the conduction-band bottom. It takes more than one electron at once (negative U), and there the charge +2 lies 0.07 eV higher, +1 lies 0.44 eV higher and 0 lies 0.19 eV higher.", "Counting from the valence-band top, the study from r²SCAN's energies, in the same gap, has (+3/0) at 1.55 eV; (0/−1) at 1.63 eV.", "At a charge of −1, it has 2 Ge at 1.89 Å and 2 Ga at 2.00 Å, where O had 2 Ge at 1.91 Å and 2 Ga at 2.12 Å. At a charge of +3, it has 2 O at 1.45 Å and 1 Ge at 1.86 Å, where O had 2 Ge at 1.91 Å and 2 Ga at 2.12 Å (of which 2 Ga are now 2.40 to 2.45 Å away and 1 Ge is now 3.37 Å away), and lies 1.3 Å off the site.", "At a charge of +2, HSE06 leaves a force of 0.9 eV/Å, net of any in the perfect cell, on an atom of a localised state that misses being stable by 0.07 eV, so that state might gain up to some tenths of an eV by relaxing.", "HSE06 often makes so wide a gap too narrow, by a few tenths of an eV or, in the widest, by over 2 eV, so levels may lie further from one edge or both than is given, and one just inside the true gap may be missed."], "on_the_method": {"known_error": "Only two deep acceptors' levels were checked, which were 0.06 and 0.13 eV deeper than measured."}}, "run_times": {"this_property": ["Our DFT code, r²SCAN single point (16 atoms, 81 k-points): 7 s on 4 vCPUs (AMD EPYC).", "Our DFT code, HSE06 single point with band energies (16 atoms, 30 k-points, bands at 3 k-points): 43 s on 16 vCPUs (AMD EPYC).", "Our DFT code, r²SCAN single point with band energies (16 atoms, 108 k-points, bands at 4 k-points): 9 s on 4 vCPUs (AMD EPYC).", "Our DFT code, r²SCAN DFPT Γ-point phonons, permittivity and Born charges with their ground state (16 atoms, 81 k-points, further k-points of its own for the field's response): 37 s on 16 vCPUs (AMD EPYC).", "pydefect, finite-size charge corrections, 26 runs: 2 to 4 s each on 4 vCPUs, summing to 83 s.", "Its runs, timed or not, include those on the perfect crystal, and the semilocal search for the defect's structures."]}}